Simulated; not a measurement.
{"formula": "CuUO4", "space_group": "P2_1/c", "property": "electric field gradients and quadrupole couplings", "method": {"name": "r²SCAN+U (U = 3 eV on Cu)", "program": "dft", "known_error": "In our tests on 74 crystals, none a known magnet or with a U, 83 quadrupole couplings lay typically 10% from the measured ones, but small ones can be far off, and in four salts with nearly degenerate d orbitals Fe's Mössbauer splittings were mostly 1.6 to 3 times too large."}, "notes": ["The gradients are for atoms at rest. Vzz is the tensor's principal value of largest size. A coupling is the size of eQVzz/h, for the isotope's tabulated quadrupole moment Q (Stone, IAEA, INDC(NDS)-0833, 2021). A site's number counts its element's sites in the structure's order.", "Spin–orbit coupling is left out, which can move the gradients at and beside U. In our tests it moved some heavy elements' by next to nothing, and Bi's in Bi₂Se₃ by over half.", "The gradients are those of the magnetic state, whose order, uneven filling of the orbitals or slight distortion can give a site a gradient or an asymmetry that the structure's symmetry forbids. Where it makes a site's atoms differ, the largest is given. An NQR line leaves out the hyperfine field of that order, which would split it.", "The remaining notes are on the crystal's structure and ground state.", "In our tests on ten oxides and oxychlorides of divalent Cu, the gap in r²SCAN with a U missed measured ones by 0.4 eV on average, and was from 1.0 too narrow to 0.4 too wide.", "With spin–orbit coupling a gap in r²SCAN+U is usually too narrow, so it needn't be nearer the real one than the gap without.", "r²SCAN+U can choose the wrong magnetic order, or give one to a crystal that really has none."], "caution": "The crystal's structure or ground state is in some doubt; see the notes after the results.", "structure": {"cell": {"a": 5.473, "b": 4.975, "c": 6.228, "beta": 111.77}, "sites": [["Cu", "2a", 0, 0, 0], ["U", "2d", 0.5, 0, 0.5], ["O", "4e", 0.1861, 0.2039, 0.42], ["O", "4e", 0.3317, 0.6815, 0.6597]], "relaxed_in": "r²SCAN+U (U = 3 eV on Cu)", "starting_structure": "a calculated one from the Materials Project"}, "values": {"sites": {"Cu": {"Vzz_1e21_V_per_m2": -13.0, "asymmetry": 0.25, "Vzz_axis": "at 89° to its shortest bond (to O)", "isotope": "63Cu", "quadrupole_coupling_size_MHz": 69.4, "highest_NQR_line_MHz": 35.1}, "U": {"Vzz_1e21_V_per_m2": null}, "O1": {"Vzz_1e21_V_per_m2": 4.67, "asymmetry": 0.39, "isotope": "17O", "quadrupole_coupling_size_MHz": 2.89, "highest_NQR_line_MHz": 0.844}, "O2": {"Vzz_1e21_V_per_m2": -4.1, "asymmetry": 0.72, "isotope": "17O", "quadrupole_coupling_size_MHz": 2.54, "highest_NQR_line_MHz": 0.703}}}, "ground_state": {"method": "r²SCAN+U", "program": "dft", "energy_above_hull_meV_per_atom": 6, "magnetic_order": "antiferromagnetic"}, "notes_on_the_results": {"notes": ["In 10²¹ V/m², Vzz comes out as +40.1 (asymmetry 0.53) at U. That isn't given as a value, since the f shell may be partly filled, and this calculation can't be relied on for which of its orbitals are filled.", "By Löwdin's projections, Cu's d orbitals hold 9.26 electrons, and dxy + dx²−y² − (dxz + dyz)/2 − dz² is −0.64, with z along the axis of Vzz. These counts move charge from anions to cations, so they compare only between sites with like neighbours, and to about 0.03 electron. A positive imbalance makes Vzz more positive, but uneven p orbitals, which aren't counted, often outweigh it.", "The remaining notes are on the crystal's structure and ground state.", "The electrons with a U may settle in several states, and this is the lowest that a search found in this cell."]}, "run_times": {"this_property": ["r²SCAN+U single point with electric field gradients (24 atoms, 120 k-points, spin-polarised): 82 s on 16 vCPUs (AMD EPYC).", "r²SCAN+U single point (24 atoms, 120 k-points, spin-polarised): 86 s on 16 vCPUs (AMD EPYC).", "Together these used 45 vCPU-minutes."]}}